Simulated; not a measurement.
{"formula": "FeAsTe", "space_group": "P2_1/c", "property": "elastic stiffness", "method": {"name": "r²SCAN, from the stresses under strains of about 1% with the atoms relaxed, at 0 K", "program": "dft", "known_error": "In our tests of r²SCAN on semiconductors and insulators without moments, the bulk modulus was typically 6% from the measured one (167 crystals), and the shear modulus 4%, mostly too high (57)."}, "notes": ["The constants are the independent ones, in Voigt's notation, with x along a and y in the plane of a and b.", "The first three moduli are a polycrystal's, as Hill's means of Reuss's and Voigt's bounds, and they give the sound speeds and the Debye temperature. The hydrostatic bulk modulus is a single crystal's, in the limit of zero pressure. The minimum conductivity is Cahill's estimate of what vibrations alone would carry in the same solid fully disordered, at high temperature, and isn't the crystal's.", "An elastically stable crystal can still have unstable vibrations.", "The values leave out spin–orbit coupling."], "caution": "The crystal's structure or ground state is in some doubt; see the notes after the results.", "values": {"bulk_modulus_GPa": 118, "shear_modulus_GPa": 99.1, "young_modulus_GPa": 232, "poisson_ratio": 0.17, "elastically_stable": true, "elastic_constants_GPa": {"C11": 249, "C12": 42.6, "C13": 55.2, "C22": 289, "C23": 44.0, "C33": 251, "C44": 95.1, "C55": 84.8, "C66": 111, "C15": 2.4, "C25": -9.9, "C35": -25.8, "C46": -21.9}, "density_g_per_cm3": 7.98, "hydrostatic_bulk_modulus_GPa": 117, "bulk_modulus_bounds_GPa": [117, 119], "shear_modulus_bounds_GPa": [96.8, 101], "universal_anisotropy_index": 0.25, "bulk_over_shear_modulus": 1.19, "young_moduli_along_x_y_z_GPa": [232, 276, 228], "linear_compressibilities_along_x_y_z_per_TPa": [2.89, 2.62, 3.0], "longitudinal_sound_speed_km_per_s": 5.6, "transverse_sound_speed_km_per_s": 3.52, "mean_sound_speed_km_per_s": 3.88, "debye_temperature_K": 441, "minimum_lattice_thermal_conductivity_W_per_m_K": 1.0}, "measured": ["Measured: density 7.98 g/cm³ (arsenopyrite type, 298 K, X-ray density)."], "structure": {"cell": {"a": 6.202, "b": 6.102, "c": 6.227, "beta": 114.13}, "sites": [["Fe", "4e", 0.2146, 0.0094, 0.2077], ["As", "4e", 0.143, 0.1478, 0.8376], ["Te", "4e", 0.3464, 0.6285, 0.1342]], "relaxed_in": "r²SCAN", "starting_structure": "a calculated one from the Materials Project"}, "ground_state": {"method": "r²SCAN", "program": "dft", "energy_above_hull_meV_per_atom": 0, "magnetic_order": "none"}, "notes_on_the_results": {"notes": ["The remaining notes are on the crystal's structure and ground state.", "Without spin–orbit coupling, a narrow gap in r²SCAN of a compound of Sb, Te, Hg or Tl can be too wide as well as too narrow."]}, "run_times": {"this_property": ["r²SCAN relaxation in a fixed cell for the elastic constants, 8 runs (12 atoms, 240 k-points): from 20 s (5 steps) to 36 s (4 steps) on 16 vCPUs (AMD EPYC), summing to 3.9 min."]}}